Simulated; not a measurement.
{"film": "amorphous Ga₂O₃", "guest": "Bi", "method": "Plane-wave PAW DFT in our DFT code, at Γ, in fixed periodic cells with one added atom of the guest. Many starts were proposed by a learned potential, and r²SCAN found every structure here, with a cutoff of 330 eV, coarse grids and a held total spin. Energies are single points at those structures, with a free spin and the program's search for lower electronic states, in r²SCAN, r²SCAN+rVV10 and PBEsol at 570 eV, and in HSE06 and DD-PBE0 at 510 eV. (The cutoffs are smooth, and the program's warnings quote their upper ends, 10% higher.) Another method may prefer another site, spin or path than r²SCAN's. DD-PBE0 is PBE0 with 1/ε∞ of exact exchange, here 0.29. A full shell with a wide gap was tested for a magnetic state only in r²SCAN. There is no spin–orbit coupling, and no thermal or zero-point term. A cell's highest filled and lowest empty Kohn–Sham levels are given where they lie at the guest, shifted for its images, which can put them outside the gap.", "cells": "The film is modelled by 6 periodic cells, with no surface, which were chosen from 8 for a low energy and a wide gap. First the learned potential PET-MAD-S 1.6 quenched them from the melt at a median rate of about 50 K/ps, with springs to keep hot anions from pairing. r²SCAN, in an earlier build of our DFT code, then aged each by keeping whichever of over 100 local disturbances lowered it, and r²SCAN+rVV10 relaxed it to zero stress. This record uses 2 of them.", "check_against_measurements": "We found no measured energy of solution or charge level to check these against. Ten ions' bonds in silica, two silicate glasses and As₂Se₃ were a mean of 3.7% from those in X-ray absorption, and mostly too long, which missed our mark of 3%. The measured ions have compensating charges nearby, which these lack, and six are in a glass of another composition.", "known_errors": "Cells scatter by a median 0.14 eV, and in 10 trials another seed's first search moved the stablest energy by a mean of 0.15 eV (each about 6% of a typical one), and at worst by 0.65 eV. In cells four times as large, 9 energies at charge +1 moved by a mean of 0.02 eV (about 1%), 16 at +2 by 0.10 eV (2%), and 10 at higher charges by 0.25 eV (5%), and at worst by 0.53 eV. About a tenth of charged sites have a potential that is centred away from the guest, and can be further off. VASP's r²SCAN, at the same structures, differed from 21 energies of solution by a mean of 0.04 eV (1.5%). A search twice as hard found a site over 0.1 eV lower for 16 of 81 charges, and ended that much higher for 3. Real films have rarer and deeper sites, and other defects, than a few small cells do, and their density may differ.", "film_alone": {"atoms_in_a_cell": {"Ga": 42, "O": 63}, "density_g_per_cm3": 5.33, "r²SCAN_permittivity_at_Γ_as_a_median_of_three_cells": {"static": 11.27, "optical": 3.47}, "gap_at_Γ_eV": {"r²SCAN": 2.6, "r²SCAN+rVV10": 2.55, "PBEsol": 1.95, "HSE06": 3.78, "DD-PBE0": 4.93}}, "definitions": "An energy of solution is that of moving one atom from its own crystal (rhombohedral Bi, relaxed in each semilocal method on a dense mesh), or from the vacuum, to the lowest site found in a cell. Any electrons go to or from the middle of that method's gap. A real contact sets another Fermi level, and each eV higher adds the charge × 1 eV, so a negative energy needn't mean that the metal dissolves. A charge is the whole cell's, and needn't be the guest's oxidation state. Its images are corrected by Kumagai and Oba's scheme. Charges from −1 to +5 were tried. A learned potential relaxed over 100 starts in a cell, in its voids and its bonds, and at each charge r²SCAN relaxed the lowest few and some others. In cell 1 r²SCAN also started from low sites found there for Pt, Au and In. In cell 2 r²SCAN also started from low sites found there for In, Mn and Rh. The guest replaces no atom, so a slow reaction with the film could end lower. A charge has values only if r²SCAN leaves no loose electron, hole or spin in the film in at least half of the cells, though the film's own bonds may take up or give a pair of electrons. A level under 0 or over the gap lies in a band. Two of the film's atoms count as bonded up to 0.33 Å over their covalent radii's sum, unless both are Si, Ge, B or P and they share two or more N, O or C neighbours. A bond is listed as broken or made only if their distance also changes by over 0.5 Å, and a metal's contacts with metals, Si or Ge aren't listed.", "stablest_charge_at_mid-gap": {"r²SCAN": "+3", "r²SCAN+rVV10": "+3", "PBEsol": "+3", "HSE06": "+3", "DD-PBE0": "+3"}, "references'_moments_μB": {"the_free_atom": 3.0}, "mean_charge_levels_over_the_valence_edge_eV": {"r²SCAN": {"+5/+4": -0.69, "+4/+3": -0.63, "+3/−1": 2.69}, "r²SCAN+rVV10": {"+5/+4": -0.72, "+4/+3": -0.66, "+3/−1": 2.67}, "PBEsol": {"+5/+3": -0.89, "+3/−1": 2.3}, "HSE06": {"+5/+3": 0.25, "+3/−1": 3.59}, "DD-PBE0": {"+5/+3": 0.93, "+3/−1": 4.27}}, "methods_agree_on": {"the_stablest_charge": true, "the_sign_from_its_crystal": true, "the_sign_from_the_free_atom": true}, "by_charge": {"−1": {"mean_from_its_crystal_eV": {"r²SCAN": 3.5, "r²SCAN+rVV10": 3.12, "PBEsol": 2.85}, "mean_from_the_free_atom_eV": {"r²SCAN": 1.22, "r²SCAN+rVV10": 0.57, "PBEsol": -0.05, "HSE06": 2.19, "DD-PBE0": 2.45}, "r²SCAN_lowest_sites": {"cell 1": {"from_its_crystal_eV": 3.67, "charge_correction_in_that_eV": 0.09, "film's_bonds_changed": {"broken": {"Ga–O": 1}}, "neighbours_Å": "O 2.35, Ga 2.61, O 2.67, Ga 2.86, Ga 3.05", "guest's_Bader_charge_e": 0.18, "cell's_moment_μB": 0, "highest_filled_level": {"over_the_film's_valence_edge_eV": 2.41, "share_on_the_guest": 0.41}}, "cell 2": {"charge_correction_in_that_eV": 0.2, "film's_bonds_changed": {"broken": {"Ga–O": 24}, "made": {"Ga–O": 26}}, "neighbours_Å": "O 2.27, O 2.33, O 2.55, O 2.55, Ga 2.75", "guest's_Bader_charge_e": 1.22, "cell's_moment_μB": 0, "atoms_within_3.6_Å_of_the_guest_xyz": "O -1.42 -0.73 -1.61; O -0.07 1.70 1.59; O 1.31 -1.38 1.69; O -0.89 2.21 -0.89; Ga -2.35 -0.79 1.18; O 0.90 -1.90 -2.18; O -1.28 -2.87 0.92; O -3.29 0.49 0.05; O 1.89 2.06 -1.85; Ga -0.96 3.19 0.63; O -1.80 -0.22 2.88; Ga 0.23 -2.83 1.93; Ga 0.14 2.54 -2.33; O 3.27 -0.27 -1.21; O 2.66 1.77 1.43; Ga -0.51 1.14 3.28; Ga 3.19 1.53 -0.41"}}}, "+4": {"mean_from_its_crystal_eV": {"r²SCAN": -0.12, "r²SCAN+rVV10": -0.53, "PBEsol": -0.52}, "mean_from_the_free_atom_eV": {"r²SCAN": -2.4, "r²SCAN+rVV10": -3.07, "PBEsol": -3.43, "HSE06": -2.93, "DD-PBE0": -3.18}, "r²SCAN_lowest_sites": {"cell 1": {"from_its_crystal_eV": -0.36, "charge_correction_in_that_eV": 1.94, "film's_bonds_changed": {"broken": {"Ga–O": 6}, "made": {"Ga–O": 3}}, "neighbours_Å": "O 2.14, O 2.21, O 2.23, O 2.38, O 2.71", "guest's_Bader_charge_e": 1.99, "cell's_moment_μB": 1.0}, "cell 2": {"charge_correction_in_that_eV": 1.83, "film's_bonds_changed": {"broken": {"Ga–O": 19}, "made": {"Ga–O": 15}}, "neighbours_Å": "O 2.04, O 2.16, O 2.17, O 2.23, O 2.33", "guest's_Bader_charge_e": 2.11, "cell's_moment_μB": 1.0, "guest's_Hirshfeld_moment_μB": 0.16, "highest_filled_level": {"over_the_film's_valence_edge_eV": -1.18, "share_on_the_guest": 0.16}, "lowest_empty_level": {"over_the_film's_valence_edge_eV": -0.47, "share_on_the_guest": 0.18}}}}, "+5": {"mean_from_its_crystal_eV": {"r²SCAN": 1.87, "r²SCAN+rVV10": 1.47, "PBEsol": 1.28}, "mean_from_the_free_atom_eV": {"r²SCAN": -0.41, "r²SCAN+rVV10": -1.08, "PBEsol": -1.62, "HSE06": -1.33, "DD-PBE0": -1.68}, "r²SCAN_lowest_sites": {"cell 1": {"from_its_crystal_eV": 2.74, "charge_correction_in_that_eV": 3.45, "film's_bonds_changed": {"broken": {"Ga–O": 7}, "made": {"Ga–O": 5}}, "neighbours_Å": "O 2.06, O 2.07, O 2.07, O 2.12, O 2.22, O 2.48", "guest's_Bader_charge_e": 2.55, "cell's_moment_μB": 0, "lowest_empty_level": {"over_the_film's_valence_edge_eV": -0.62, "share_on_the_guest": 0.21}, "atoms_within_3.6_Å_of_the_guest_xyz": "O 0.43 -0.29 -1.99; O 0.26 -2.02 0.34; O -0.26 1.97 -0.56; O 2.04 -0.28 0.51; O -1.65 0.51 1.41; O -2.07 -1.22 -0.57; Ga 2.21 -2.12 -0.16; Ga -3.14 -0.01 0.35; Ga 0.40 1.50 -2.89; Ga -1.31 -2.94 0.65; Ga -2.00 2.81 -0.03; Ga -0.13 -1.88 -2.90; O 2.26 2.58 0.71; Ga -1.36 0.49 3.21"}, "cell 2": {"charge_correction_in_that_eV": 2.64, "film's_bonds_changed": {"broken": {"Ga–O": 24}, "made": {"Ga–O": 19}}, "neighbours_Å": "O 2.02, O 2.07, O 2.11, O 2.12, O 2.13, O 2.19", "guest's_Bader_charge_e": 2.63, "cell's_moment_μB": 0, "lowest_empty_level": {"over_the_film's_valence_edge_eV": 0.41, "share_on_the_guest": 0.16}}}}}, "charges_with_no_value": {"0": "In r²SCAN an electron lies in the film, away from the guest, in most or all of the cells.", "+1": "In r²SCAN an electron lies in the film, away from the guest, in most or all of the cells.", "+2": "In r²SCAN an electron lies in the film, away from the guest, in most or all of the cells."}, "doubts": ["Some of these results are doubtful; see the notes after them."], "notes_on_the_results": {"doubts": ["At charge −1 in cell 2, in r²SCAN, r²SCAN+rVV10, PBEsol, HSE06 and DD-PBE0, an electron lies in the film, away from the guest.", "At charge −1 in cell 2, the program questions the state or energy in HSE06 and DD-PBE0 (gap_may_close).", "At charge −1, the cells' sites rank quite differently in PBEsol, HSE06 and DD-PBE0 than in r²SCAN, so the mean there is probably too high, and its levels unsure.", "At charge +4 in cell 1, in r²SCAN, r²SCAN+rVV10 and PBEsol, a hole lies in the film, or in a new bond between its anions.", "At charge +4 in cell 1, in HSE06 and DD-PBE0, much of the spin lies in the film, away from the guest.", "At charge +5 in cell 1, the charge may only just stay at the guest, as it didn't in the search's first look, which can have been at another site."]}, "run_times": ["the guest's starting places, by geometry alone, 2 runs: 5 to 6 s each on 4 vCPUs (AMD EPYC 9755).", "relaxations with a learned potential, and not DFT, 28 runs (106 atoms): 3 to 18 s each on one shared H100.", "relaxations at each charge, in r²SCAN at the searches' cutoff, in our DFT code, 2 runs (106 atoms): 84 to 175 s each on one H100.", "relaxations at each charge, in r²SCAN at the searches' cutoff, in our DFT code, 11 runs (106 atoms): 215 to 1,210 s each on 4 vCPUs (AMD EPYC 9755).", "relaxations of the film with the guest taken out, in r²SCAN at the searches' cutoff, in our DFT code, 5 runs (105 atoms): 195 to 1,206 s each on 4 vCPUs (AMD EPYC 9755).", "single points in r²SCAN, with the search for lower states, in our DFT code, 5 runs (105 atoms): 102 to 269 s each on 8 vCPUs (AMD EPYC 9755).", "single points in r²SCAN, then r²SCAN+rVV10, then PBEsol, with the search for lower states, in our DFT code, 12 runs (105 to 106 atoms): 54 to 563 s each on 8 vCPUs (AMD EPYC, AMD EPYC 9755).", "single points in HSE06, then DD-PBE0, with the search for lower states, in our DFT code, 2 runs (105 atoms): 13 s each on one H200.", "single points in HSE06, then DD-PBE0, with the search for lower states, in our DFT code, 7 runs (106 atoms): 14 to 45 s each on one H100.", "single points in HSE06, then DD-PBE0, with the search for lower states, in our DFT code, 3 runs (106 atoms): 285 to 1,205 s each on 16 vCPUs (AMD EPYC 9755).", "the free atom in r²SCAN, in our DFT code (1 atoms): 50 s on 8 vCPUs (AMD EPYC).", "the free atom in r²SCAN+rVV10, in our DFT code (1 atoms): 84 s on 8 vCPUs (AMD EPYC).", "the free atom in PBEsol, in our DFT code (1 atoms): 26 s on 8 vCPUs (AMD EPYC).", "the free atom in HSE06, in our DFT code (1 atoms): 40 s on 8 vCPUs (AMD EPYC).", "the free atom in DD-PBE0, in our DFT code (1 atoms): 31 s on 8 vCPUs (AMD EPYC 9755).", "the guest's own crystal, relaxed in r²SCAN, in our DFT code (2 atoms): 26 s on 8 vCPUs (AMD EPYC).", "the guest's own crystal, relaxed in r²SCAN+rVV10, in our DFT code (2 atoms): 35 s on 8 vCPUs (AMD EPYC).", "the guest's own crystal, relaxed in PBEsol, in our DFT code (2 atoms): 16 s on 8 vCPUs (AMD EPYC)."]}